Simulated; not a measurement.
{"formula": "Na3Cd2AuO6", "space_group": "C2/m", "property": "orbital make-up of the electronic states", "method": {"name": "r²SCAN, with Löwdin's projections of the states", "program": "our DFT code", "known_error": "In our tests on 61 crystals, our DFT code and VASP agreed within 0.05 eV on a centre and 1 point on a share nine times in ten, but another choice of orbitals often changes a share by 10 to 60% of itself, and typically moves a centre by 0.1 eV, or by 0.3 for an early metal's d and 0.7 for a metal's p."}, "notes": ["Our DFT code projects the states on free atoms' orbitals, made orthogonal by Löwdin's method, and our own script averages over energy, so counts and shares are approximate.", "A shell's centre is the mean energy of the middle 80% of its filled states, over all its element's atoms, and its marks are the means around their 10% and 90% points. Its count includes its share of the bonds, so a formally empty shell has one too.", "What a shell has below the lowest energy that is counted, as in the 2s bands of N, O and F, is left out, so its count can be short.", "In our tests against measurement (in arXiv:1505.05245 and arXiv:2007.11150), r²SCAN put the d states of Zn and Cd 1.6 to 3.2 eV too high.", "Energies are from the valence-band top, and states are counted down to −12 eV, or −17 for Cd 4d. A shell may have gaps between its marks, so its centre is a mean and needn't be a level. Weight in a distant band can pull a mark far out, and the centre too.", "The shares of the highest filled and the lowest empty state are means over any states that are degenerate with them. Those within 0.3 eV can differ, since a flatter band nearby can outweigh that state.", "The rest of the states lies in shells that aren't named, such as most elements' outer s, or in no orbital, as between the atoms. Most metals' empty p shells aren't projected on, so their neighbours' counts and shares take in part of that weight.", "These states are calculated without spin–orbit coupling, which would split Au 5d.", "The remaining notes are on the crystal's structure and ground state.", "The gap of an oxide of Zn, Cd, In or tetravalent Sn in r²SCAN is often half the real one."], "structure": {"cell": {"a": 5.71, "b": 9.835, "c": 5.688, "beta": 110.12}, "sites": [["Na", "2a", 0, 0, 0], ["Na", "4g", 0, 0.3359, 0], ["Cd", "4h", 0, 0.1669, 0.5], ["Au", "2d", 0, 0.5, 0.5], ["O", "4i", 0.276, 0, 0.7098], ["O", "8j", 0.2191, 0.3523, 0.7182]], "relaxed_in": "r²SCAN", "starting_structure": "a calculated one from the Alexandria database"}, "values": {"filled_shells": {"Cd 4d": {"electrons_per_atom": 9.9, "centre_eV": -6.43, "lower_mark_eV": -6.9, "upper_mark_eV": -4.6}, "Au 5d": {"electrons_per_atom": 8.2, "centre_eV": -5.33, "lower_mark_eV": -6.8, "upper_mark_eV": -1.5}, "O 2p": {"electrons_per_atom": 5.1, "centre_eV": -2.11, "lower_mark_eV": -5.8, "upper_mark_eV": -0.4}}, "shares_within_0.3_eV_of_the_valence_band_top_percent": {"O 2p": 86, "Cd 4d": 8, "Au 5d": 5, "the rest": 2}, "shares_within_0.3_eV_of_the_conduction_band_bottom_percent": {"O 2p": 55, "Au 5d": 32, "the rest": 13}, "shares_of_the_highest_filled_state_percent": {"O 2p": 84, "Au 5d": 8, "Cd 4d": 7, "the rest": 1}, "shares_of_the_lowest_empty_state_percent": {"O 2p": 53, "Au 5d": 32, "Cd 4d": 1, "the rest": 15}}, "ground_state": {"method": "r²SCAN", "program": "our DFT code", "energy_above_hull_meV_per_atom": 0, "magnetic_order": "none"}, "run_times": {"this_property": ["Our DFT code, r²SCAN single point with density of states (12 atoms, 180 k-points, 1,584-point k-mesh for the density of states): 42 s on 16 vCPUs (Intel Xeon)."]}}